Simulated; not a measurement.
{"formula": "Zn2Sn3O8", "space_group": "C2/m", "property": "infrared spectrum", "method": {"name": "r²SCAN, from the harmonic vibrations at Γ and the Born charges", "program": "dft", "known_error": "In our tests of r²SCAN on 200 measured infrared and Raman lines of 41 crystals, half of the frequencies were within 1.6% and nine in ten within 7%, soft ones worst, but no intensity was compared with a measurement."}, "notes": ["By symmetry, the optical modes are 10Ag + 8Bg, seen in Raman spectra alone; and 7Au + 11Bu, seen in infrared spectra alone.", "Only a few kinds of bond are examined in naming a mode's motion, so it may also stretch others.", "The lines are at their harmonic, transverse frequencies. Stability away from Γ wasn't calculated. Intensities are areas, averaged over directions and for a mole of the formula as it's written. A relative one has the largest as 100, and is null where symmetry forbids the line. Brackets give the direction of the field that is absorbed. Only the main shares of the kinetic energy are given.", "The values leave out spin–orbit coupling.", "The remaining notes are on the crystal's structure and ground state.", "The gap of an oxide of Zn, Cd, In or tetravalent Sn in r²SCAN is often half the real one."], "caution": "Some of these results are doubtful; see the notes after them.", "structure": {"cell": {"a": 10.149, "b": 6.315, "c": 5.4, "beta": 111.95}, "sites": [["Zn", "4i", 0.3298, 0, 0.8698], ["Sn", "2a", 0, 0, 0], ["Sn", "4h", 0, 0.262, 0.5], ["O", "4i", 0.115, 0, 0.7416], ["O", "4i", 0.3823, 0, 0.2626], ["O", "8j", 0.1106, 0.2366, 0.2538]], "relaxed_in": "r²SCAN", "starting_structure": "a calculated one from the Alexandria database"}, "values": {"infrared_active_lines": 18, "strongest_line_cm-1": 404, "its_intensity_km_per_mol": 1527, "total_intensity_km_per_mol": 7762, "highest_polar_longitudinal_frequency_cm-1": 669, "lines": [{"frequency_cm-1": 82, "symmetry": "Bg", "relative_intensity": null, "raman_active": true, "kinetic_energy": "Sn 75%, Zn 16%"}, {"frequency_cm-1": 103, "symmetry": "Bu (⊥ b)", "relative_intensity": 0, "raman_active": false, "kinetic_energy": "Sn 85%"}, {"frequency_cm-1": 140, "symmetry": "Ag", "relative_intensity": null, "raman_active": true, "kinetic_energy": "Zn 84%, O 16%"}, {"frequency_cm-1": 143, "symmetry": "Bg", "relative_intensity": null, "raman_active": true, "kinetic_energy": "Zn 57%, O 27%, Sn 15%"}, {"frequency_cm-1": 148, "symmetry": "Au (∥ b)", "relative_intensity": 0, "raman_active": false, "kinetic_energy": "Sn 61%, Zn 32%"}, {"frequency_cm-1": 151, "symmetry": "Bu (⊥ b)", "relative_intensity": 16, "raman_active": false, "kinetic_energy": "Zn 61%, O 22%, Sn 16%"}, {"frequency_cm-1": 166, "symmetry": "Ag", "relative_intensity": null, "raman_active": true, "kinetic_energy": "Zn 82%"}, {"frequency_cm-1": 190, "symmetry": "Bg", "relative_intensity": null, "raman_active": true, "kinetic_energy": "Sn 83%, O 16%"}, {"frequency_cm-1": 198, "symmetry": "Bu (⊥ b)", "relative_intensity": 2, "raman_active": false, "kinetic_energy": "Zn 64%, Sn 30%"}, {"frequency_cm-1": 234, "symmetry": "Au (∥ b)", "relative_intensity": 0, "raman_active": false, "kinetic_energy": "Sn 51%, Zn 35%"}, {"frequency_cm-1": 261, "symmetry": "Ag", "relative_intensity": null, "raman_active": true, "kinetic_energy": "O 42%, Sn 37%, Zn 20%"}, {"frequency_cm-1": 288, "symmetry": "Bu (⊥ b)", "relative_intensity": 0, "raman_active": false, "kinetic_energy": "Sn 63%, O 25%"}, {"frequency_cm-1": 316, "symmetry": "Bg", "relative_intensity": null, "raman_active": true, "kinetic_energy": "O 66%, Zn 21%"}, {"frequency_cm-1": 325, "symmetry": "Au (∥ b)", "relative_intensity": 39, "raman_active": false, "kinetic_energy": "O 86%"}, {"frequency_cm-1": 326, "symmetry": "Bu (⊥ b)", "relative_intensity": 8, "raman_active": false, "kinetic_energy": "O 67%, Sn 28%"}, {"frequency_cm-1": 329, "symmetry": "Ag", "relative_intensity": null, "raman_active": true, "kinetic_energy": "Sn 48%, O 41%"}, {"frequency_cm-1": 350, "symmetry": "Bu (⊥ b)", "relative_intensity": 73, "raman_active": false, "kinetic_energy": "O 71%, Sn 21%"}, {"frequency_cm-1": 379, "symmetry": "Bg", "relative_intensity": null, "raman_active": true, "kinetic_energy": "O 98%", "motion": "stretches Sn–O"}, {"frequency_cm-1": 400, "symmetry": "Ag", "relative_intensity": null, "raman_active": true, "kinetic_energy": "O 100%"}, {"frequency_cm-1": 404, "symmetry": "Au (∥ b)", "relative_intensity": 100, "raman_active": false, "kinetic_energy": "O 87%", "motion": "stretches Sn–O"}, {"frequency_cm-1": 404, "symmetry": "Bu (⊥ b)", "relative_intensity": 42, "raman_active": false, "kinetic_energy": "O 89%", "motion": "stretches Sn–O"}, {"frequency_cm-1": 442, "symmetry": "Ag", "relative_intensity": null, "raman_active": true, "kinetic_energy": "O 100%", "motion": "stretches Sn–O"}, {"frequency_cm-1": 481, "symmetry": "Bu (⊥ b)", "relative_intensity": 95, "raman_active": false, "kinetic_energy": "O 87%", "motion": "stretches Sn–O and Zn–O"}, {"frequency_cm-1": 484, "symmetry": "Ag", "relative_intensity": null, "raman_active": true, "kinetic_energy": "O 97%", "motion": "stretches Zn–O and Sn–O"}, {"frequency_cm-1": 487, "symmetry": "Bg", "relative_intensity": null, "raman_active": true, "kinetic_energy": "O 97%", "motion": "stretches Sn–O"}, {"frequency_cm-1": 494, "symmetry": "Bg", "relative_intensity": null, "raman_active": true, "kinetic_energy": "O 93%", "motion": "stretches Sn–O"}, {"frequency_cm-1": 501, "symmetry": "Au (∥ b)", "relative_intensity": 28, "raman_active": false, "kinetic_energy": "O 96%", "motion": "stretches Sn–O"}, {"frequency_cm-1": 545, "symmetry": "Bu (⊥ b)", "relative_intensity": 63, "raman_active": false, "kinetic_energy": "O 92%", "motion": "stretches Sn–O"}, {"frequency_cm-1": 550, "symmetry": "Ag", "relative_intensity": null, "raman_active": true, "kinetic_energy": "O 96%", "motion": "stretches Sn–O"}, {"frequency_cm-1": 557, "symmetry": "Au (∥ b)", "relative_intensity": 23, "raman_active": false, "kinetic_energy": "O 91%", "motion": "stretches Sn–O"}, {"frequency_cm-1": 559, "symmetry": "Bu (⊥ b)", "relative_intensity": 11, "raman_active": false, "kinetic_energy": "O 94%", "motion": "stretches Sn–O"}, {"frequency_cm-1": 591, "symmetry": "Au (∥ b)", "relative_intensity": 5, "raman_active": false, "kinetic_energy": "O 98%", "motion": "stretches Sn–O"}, {"frequency_cm-1": 592, "symmetry": "Bg", "relative_intensity": null, "raman_active": true, "kinetic_energy": "O 94%", "motion": "stretches Sn–O"}, {"frequency_cm-1": 640, "symmetry": "Bu (⊥ b)", "relative_intensity": 3, "raman_active": false, "kinetic_energy": "O 97%", "motion": "stretches Sn–O and Zn–O"}, {"frequency_cm-1": 640, "symmetry": "Ag", "relative_intensity": null, "raman_active": true, "kinetic_energy": "O 99%", "motion": "stretches Sn–O"}, {"frequency_cm-1": 649, "symmetry": "Ag", "relative_intensity": null, "raman_active": true, "kinetic_energy": "O 99%", "motion": "stretches Sn–O and Zn–O"}]}, "ground_state": {"method": "r²SCAN", "program": "dft", "energy_above_hull_meV_per_atom": 84, "magnetic_order": "none"}, "notes_on_the_results": {"notes": ["The second strongest line, at 481 cm⁻¹, is 95% as strong as the strongest, so a small error could make them change places.", "The Born charges, as means over directions and each element's atoms, are 2.28 for Zn, 3.83 for Sn and −2.01 for O. A line's dipole needn't follow from the mean Born charges, since their principal values run from 2.82 to 4.48 for Sn and from −2.37 to −1.26 for O."]}, "run_times": {"this_property": ["r²SCAN DFPT Γ-point phonons, permittivity and Born charges with their ground state (13 atoms, 105 k-points, further k-points of its own for the field's response): 65 s on 16 vCPUs (AMD EPYC)."]}}